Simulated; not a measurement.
{"formula": "Ca3LaIn2", "space_group": "Pmc2_1", "property": "plasma frequency and Fermi velocity", "method": {"name": "r²SCAN", "program": "The DFT code and BoltzTraP2 26.3.1", "known_error": "In our tests on 28 metals, its plasma frequencies missed the measured ones by 13% in the median and were mostly too high, most of all in the magnets Fe and FeSn, at 1.7 and 2.6 times the measured."}, "notes": ["BoltzTraP2 interpolated the bands from 658 irreducible k-points. The sums over the Fermi surface are at 300 K, without spin–orbit coupling. The plasma frequency is Drude's, unscreened. All electrons are taken to have one mean free path λ, which isn't calculated. Correlations that make electrons heavier are left out."], "structure": {"cell": {"a": 5.327, "b": 9.932, "c": 7.421}, "sites": [["Ca", "2a", 0, 0.0579, 0], ["Ca", "2a", 0, 0.31, 0.3577], ["Ca", "2b", 0.5, 0.1766, 0.7007], ["La", "2b", 0.5, 0.4501, 0.058], ["In", "2a", 0, 0.3646, 0.7994], ["In", "2b", 0.5, 0.1434, 0.2564]], "relaxed_in": "r²SCAN", "starting_structure": "a calculated one from the Alexandria database"}, "values": {"plasma_frequency_eV": 1.78, "rms_fermi_velocity_1e5_m_per_s": 2.22, "resistivity_times_mean_free_path_1e-16_ohm_m2": 37.5, "lowest_plasma_frequency_eV": 1.65, "highest_plasma_frequency_eV": 1.91, "resistivity_times_mean_free_path_along_best_axis_1e-16_ohm_m2": 31.8, "resistivity_times_mean_free_path_along_worst_axis_1e-16_ohm_m2": 50.5}, "ground_state": {"method": "r²SCAN", "program": "dft", "energy_above_hull_meV_per_atom": 39, "magnetic_order": "none"}, "notes_on_the_results": {"notes": ["The plasma frequency is 1.91 eV along c, 1.77 along a and 1.65 along b, with a root mean square of 1.78. On their own k-mesh, these sums have 0.80 states per eV and atom at the Fermi level.", "The resistivity times λ is 31.8 × 10⁻¹⁶ Ω m² along c, 34.6 along a and 50.5 along b, with a harmonic mean of 37.5."]}, "run_times": {"this_property": ["r²SCAN single point with band energies, 7 runs (12 atoms, 120 k-points): from 16 s (bands at 45 k-points) to 56 s (bands at 658 k-points) on 16 vCPUs (AMD EPYC), summing to 4.2 min.", "BoltzTraP2, band interpolation and Boltzmann transport, 4 runs (12 atoms, 8 bands): from 2 s (45 irreducible k-points) to 4 s (658 irreducible k-points) on 4 vCPUs (AMD EPYC), summing to 11 s.", "Together these used 69 vCPU-minutes."]}}